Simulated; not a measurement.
{"formula": "CrAt2", "space_group": "C2/m", "property": "refractive index and optical absorption", "method": {"name": "r²SCAN+rVV10 by independent particles, moved to HSE06's gap, without excitons, local fields, phonons or spin–orbit coupling", "program": "dft", "known_error": "We have no test on magnets, and in our tests on 54 other crystals with direct gaps over 1.2 eV, it missed the refractive index measured below the gap by 3% on average."}, "notes": ["HSE06 can hold up moments and open a false gap in a compound that is really a metal, as many with one d electron or a mixed valence are.", "The onsets share the error of HSE06's gap. In our tests on 44 magnetic insulators of 3d metals, HSE06 missed the measured gap, mostly an edge of absorption, by 0.7 eV on average, and was usually too wide.", "The remaining notes are on the crystal's structure and ground state.", "Nearly all the compounds of At from which the hull is built are copies of like elements' compounds, so a missing competing phase is likelier than usual.", "Without a U, the gap in r²SCAN+rVV10 of a compound with moments on an open d shell can be several times too narrow.", "With spin–orbit coupling a gap in r²SCAN+rVV10 is usually too narrow, so it needn't be nearer the real one than the gap without.", "r²SCAN+rVV10 can choose the wrong magnetic order, or give one to a crystal that really has none."], "caution": "Some of these results are doubtful; see the notes after them.", "structure": {"cell": {"a": 7.675, "b": 4.051, "c": 7.661, "beta": 114.7}, "sites": [["Cr", "2a", 0, 0, 0], ["At", "4i", 0.2651, 0, 0.7532]], "relaxed_in": "r²SCAN+rVV10", "starting_structure": "a guess, made by putting other elements into another crystal's structure, with its cell estimated from like compounds, by learned potentials and a fit to DFT's volumes"}, "values": {"refractive_index_at_long_wavelengths": 2.4, "electronic_permittivity": 5.75, "refractive_index_at_589_nm": 3.13, "refractive_index_at_589_nm_by_polarisation": {"at 52° from c": 2.78, "along b": 2.82, "at 27° from a": 3.8}, "birefringence_at_long_wavelengths": 0.135, "birefringence_at_589_nm": 1.023, "abbe_number": null, "onset_of_direct_absorption_at_1_per_μm_eV": 2.09, "onset_above_band_gap_eV": 0.17, "onset_of_direct_absorption_at_10_per_μm_eV": 2.17, "direct_absorption_at_589_nm_per_μm": 3.4, "efficiency_of_an_ideal_solar_cell_0.5_μm_thick_by_direct_absorption_percent": 18.3}, "ground_state": {"method": "r²SCAN+rVV10", "program": "dft", "energy_above_hull_meV_per_atom": 9, "magnetic_order": "antiferromagnetic"}, "notes_on_the_results": {"notes": ["Every transition is moved up by 1.40 eV, which makes the least direct gap 2.09 eV, as in HSE06. The band gap in HSE06 is 1.93 eV, and without phonons nothing is absorbed between the two.", "The transition across r²SCAN+rVV10's least direct gap is weak: its Kane energy 2|p|²/m is 0.33 eV, as a mean over polarisations. The first transition at that point whose mean Kane energy is 1 eV or more lies 2.09 eV higher. But absorption is strong just above that gap, so the transition across the least direct gap doesn't describe the edge.", "Some polarisation reaches 1 per μm at 2.09 eV, and at 2.21 eV all of them do, a spread of 0.11 eV. The first polarisation lies at 27° from a and the last along b, 90° apart.", "Up to 9 eV, the mean ε₂, smoothed by 0.1 eV, has peaks of 4.3 at 2.4 eV, 7.5 at 6.5 eV and 6.1 at 8.4 eV.", "Light of 589 nm lies above the direct gap, so the index there is the real part of a complex one, which we haven't tested and which can change fast with the wavelength. The mean index doesn't rise from 656 nm to 486, where it is 2.69 and 1.93, so it has no Abbe number.", "The mean indices, the absorption, its onsets and the efficiency are from n and k averaged over the three principal polarisations, whose permittivities are the eigenvalues of the complex tensor. The electronic permittivity is the mean of those eigenvalues in the static limit, and so needn't be the mean index squared. At 589 nm the three polarisations have indices of 2.78, 2.82 and 3.80, and coefficients 4πk/λ of 0.30, 0.03 and 9.8 per μm. The onsets that are given for single polarisations are for linear ones, which needn't be these. Where the polarisations differ much, a real film or powder can be far from their mean, depending on its grains' size and orientation.", "Sunlight (AM1.5G) offers 16.3 mA/cm² above the band gap of 1.93 eV, of which a film 500 nm thick on a mirror, with no reflection at its front, absorbs 12.3 by direct transitions. With only the radiative loss of a perfect absorber with that gap, a film's efficiency would be 18.3%. That is as uncertain as the absorption near the edge.", "The shift exceeds the gap that it corrects, so the strength of the absorption near the edge is uncertain. Where that absorption is strong, the index is uncertain too, even at long wavelengths. In a magnet one shift for all transitions is crude, and those within an ion's own shell, which colour many such crystals, are missing. Local fields would lower the index and the absorption most for light polarised perpendicular to its layers. In our tests on four layered semiconductors, that index less the one within the layers was 0.2 to 0.6 too high, so a large birefringence may be half the real one, and a small one many times too small or of the wrong sign. If p, d or f levels of At form a band edge, spin–orbit coupling mixes them, which can brighten a weak or forbidden transition, though not one that parity forbids, and can shrink the spread between polarisations.", "Spin–orbit coupling, which is left out, narrows the band gap by an estimated 0.19 eV, and may move the onsets by as much. The absorption at 589 nm could then be much stronger.", "The remaining notes are on the crystal's structure and ground state.", "r²SCAN puts the magnetic metals Cr, Fe and Co too low in energy beside many of their compounds, so one that has been made can seem unstable, most of all where that element is among its competing phases. Spin–orbit coupling, left out unless a result names it, is strong in At. In our r²SCAN tests it raised four astatides' formation energies by 0.2 eV per At atom, lowered KAtF₄'s by as much, and narrowed the astatides' gaps by up to 0.9 eV."]}, "run_times": {"this_property": ["HSE06 single point with band energies (6 atoms, 45 k-points, bands at 11 k-points, spin-polarised): 88 s on 16 vCPUs (Intel Xeon).", "r²SCAN+rVV10 single point with independent-particle optics, 2 runs (6 atoms, 200 k-points, spin-polarised): 29 s (1 k-point for the optics, 21 empty bands) and 3.4 min (48 empty bands, k·p interpolation between the k-points) on 16 vCPUs.", "Together these used 86 vCPU-minutes."]}}